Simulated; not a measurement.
{"case": "Cl as an interstitial at the interface of InAs on GaSb(001)", "method": "The results below are calculated by density functional theory, and not measured. Each follows the name of its functional. The learned potential PET-MAD relaxed 107 starting structures. From its lowest, the roomiest holes, forms found in other regions and displacements of the best, r²SCAN in our DFT code (PAW, 500 eV, Gaussian smearing of 0.1 eV) relaxed 45 to 0.02 eV/Å on a shifted 3×3 k-mesh, and gave the listed sites' values on 7×7. The cell keeps the clean superlattice's size. HSE06, also in our DFT code, ran on the whole cell at r²SCAN's structures. Its value is its difference from r²SCAN on 2×2, added to r²SCAN's. Taking that on 2×2 with another shift instead moves the energies and shifts that are given by up to 0.02 eV. For 1 of HSE06's sites our DFT code warned that a state with a gap or unpaired electrons might lie lower, which wasn't pursued. Band edges are the bulk crystal's in the same functional, placed in the cell by the potential at its atoms. A site has spin only where a moment is given, but HSE06 also allows it on the others that have no wide gap. Nothing has spin–orbit coupling.", "check_against_measurements": "Eight partition energies, of B, P and As between Si or Ge and SiGe and of Be and Zn at junctions on GaAs and InP, were compared with values worked out from measured concentrations, after scaling to the measured alloy where that differed. r²SCAN had the preferred side right in all eight and missed them by 0.05 eV (root mean square), and HSE06 by 0.07 eV, against 0.12 eV for guessing no preference. Arsenic was tested only against Ge, and the values on Si are means over two ordered alloys, of which that with 25% Ge gave P no preference. No measurement tested the segregation energies to the interface itself, the shifts, the offsets, any interstitial, any other dopant or host, or any other sort of junction.", "numerical_checks": "In 13 cases at such junctions, r²SCAN single points in VASP came within 0.02 eV of our DFT code's for one segregation energy each and any shift, and a finer k-mesh moved those by up to 0.02 eV. A longer search found no lower site for that energy. In eight more, with Li, Na, Cu, Br, Tl, Pb, Sc and Cd, r²SCAN in VASP came within 0.03 eV.", "limits": "This is one ordered interface at 0 K, with one dopant atom in each cell. It has no steps, dislocations, vacancies, clusters or second phases, which can dominate a real sample, and nothing tests whether so much of the dopant would dissolve.", "interface": "Calculated figures here are r²SCAN's, unless another method is named. The cell is a coherent (001) superlattice of 32 Å of GaSb and 29 Å of InAs, in the zinc-blende structure, at r²SCAN's lattice constant of GaSb (a = 6.132 Å). The InAs is stretched by 0.4% in the plane. Both interfaces have In–Sb bonds. In r²SCAN the clean cell has no gap on a k-mesh through Γ, so a small shift of the bands can move charge between the layers. The atoms and the period were relaxed in r²SCAN from the ideal lattice's sites. No intermixed or stepped interface was tried, and there are no dislocations.", "definitions": "The segregation energy is that of the cell with Cl on the lowest site found at the interface, less that with it on the lowest found in one side's interior, both as an interstitial. It is negative where the dopant prefers the interface, which reaches from about 3.2 Å under the boundary to 3.2 Å over it. The boundary is the height at which GaSb, below, meets InAs. The energies in sites count from that lowest site at the interface. Every cell is neutral and has one dopant, so in an interior too the dopants form a sheet. Its carriers can pass to the other side, 1 to 2 nm away, so that reference isn't a bulk crystal's at a set Fermi level. The shift is the rise that the dopant gives to the bands of InAs against those of GaSb, from the electrostatic potential at each side's deep atoms, followed along its slope to the boundary. Only one of the cell's two interfaces is doped. An offset is the edge of InAs less that of GaSb. It wasn't tried in place of Sb, Ga, In or As, where it may lie lower.", "warnings": ["There is no value at a lower density, so how far the results are from a lone dopant's is untested.", "Some of these results are doubtful; see the notes after them."], "dopant_density_in_1e14_per_cm2": 1.33, "segregation_energy_eV": {"from the interior of GaSb": {"r2SCAN": null, "HSE06": null}, "from the interior of InAs": {"r2SCAN": -0.21, "HSE06": null}}, "band_offset_shift_eV": {"r2SCAN": 0.16, "HSE06": 0.17}, "lowest_site_at_the_interface": {"relaxed_in": "r2SCAN", "place": "the interface", "sort": "as an interstitial", "height_over_the_boundary_A": 1.6, "neighbours": "2 In at 2.46 to 2.77 Å", "largest_move_of_another_atom_A": 0.7, "moment_muB": {"r2SCAN": 1.0}}, "partition_energy_eV": {"inside InAs less inside GaSb": {"r2SCAN": null, "HSE06": null}}, "band_offsets_eV": {"r2SCAN": {"clean": {"valence": -0.4, "conduction": -0.77}, "doped": {"valence": -0.24, "conduction": -0.61}}, "HSE06": {"clean": {"valence": -0.42, "conduction": -0.87}, "doped": {"valence": -0.25, "conduction": -0.7}}}, "sites": [{"relaxed_in": "r2SCAN", "place": "the interior of GaSb", "sort": "as an interstitial", "height_over_the_boundary_A": -17.6, "neighbours": "1 Ga at 2.24 Å and 1 Sb at 2.79 Å", "largest_move_of_another_atom_A": 1.0, "moment_muB": {"r2SCAN": null}, "counts_as_the_interface": false, "energy_eV": {"r2SCAN": null}}, {"relaxed_in": "r2SCAN", "place": "the interface", "sort": "as an interstitial", "height_over_the_boundary_A": -2.2, "neighbours": "1 Ga at 2.24 Å and 1 Sb at 2.77 Å", "largest_move_of_another_atom_A": 1.0, "moment_muB": {"r2SCAN": null}, "counts_as_the_interface": true, "energy_eV": {"r2SCAN": null}, "band_offset_shift_eV": {"r2SCAN": null}}, {"relaxed_in": "r2SCAN", "place": "the interface", "sort": "as an interstitial", "height_over_the_boundary_A": -0.6, "neighbours": "2 In at 2.73 to 2.74 Å, 2 Ga at 2.81 to 2.82 Å and 4 Sb at 3.16 to 3.18 Å", "counts_as_the_interface": true, "energy_eV": {"r2SCAN": 0.02, "HSE06": 0.06}, "band_offset_shift_eV": {"r2SCAN": null, "HSE06": null}}, {"relaxed_in": "r2SCAN", "place": "the interface", "sort": "as an interstitial", "height_over_the_boundary_A": 0.9, "neighbours": "2 In at 2.45 to 2.85 Å", "largest_move_of_another_atom_A": 1.0, "moment_muB": {"r2SCAN": null}, "counts_as_the_interface": true, "energy_eV": {"r2SCAN": null}, "band_offset_shift_eV": {"r2SCAN": null}}, {"relaxed_in": "r2SCAN", "place": "the interface", "sort": "as an interstitial", "height_over_the_boundary_A": 1.6, "neighbours": "2 In at 2.46 to 2.77 Å", "largest_move_of_another_atom_A": 0.7, "moment_muB": {"r2SCAN": 1.0}, "counts_as_the_interface": true, "energy_eV": {"r2SCAN": 0.0, "HSE06": 0.0}, "band_offset_shift_eV": {"r2SCAN": 0.16, "HSE06": 0.17}}, {"relaxed_in": "r2SCAN", "place": "the interior of InAs", "sort": "as an interstitial", "height_over_the_boundary_A": 12.9, "neighbours": "2 In at 2.44 to 2.90 Å and 1 As at 2.80 Å", "largest_move_of_another_atom_A": 1.2, "moment_muB": {"r2SCAN": 1.0}, "counts_as_the_interface": false, "energy_eV": {"r2SCAN": 0.25}}, {"relaxed_in": "r2SCAN", "place": "the interior of InAs", "sort": "as an interstitial", "height_over_the_boundary_A": 14.6, "neighbours": "4 In at 2.68 to 2.69 Å", "counts_as_the_interface": false, "energy_eV": {"r2SCAN": 0.21, "HSE06": null}}], "change_in_an_electrons_potential_energy": {"about": "In r²SCAN, with the dopant on that lowest site: the median over the other atoms in slices of 4 Å, against the deep atoms of GaSb.", "height_over_the_boundary_A": [-30, -26, -22, -18, -14, -10, -6, -2, 2, 6, 10, 14, 18, 22, 26, 28], "eV": [0.03, 0.02, 0.01, 0.0, -0.01, -0.02, -0.02, -0.04, 0.1, 0.1, 0.09, 0.08, 0.06, 0.05, 0.04, 0.04]}, "why_null": ["For r²SCAN's segregation energy from GaSb, HSE06's segregation energy from GaSb, HSE06's segregation energy from InAs, r²SCAN's partition energy, HSE06's partition energy, an energy in sites and a shift in sites: a run gave no sound result.", "For a shift in sites: the doped cell has a partly filled band or bent bands, so that the shift depends on where it's read."], "structures": {"about": "Cartesian positions in Å, both relaxed in r²SCAN. The doped one has the lowest site at the interface, and began as a form that had been found in another region. Atoms count from 1.", "cell": [[8.672, 0.0, 0.0], [0.0, 8.672, 0.0], [0.0, 0.0, 61.5355]], "boundary_z": 32.34, "clean": ["Sb -0.001 2.169 0.822", "Sb -0.002 6.504 0.822", "Sb 4.335 2.169 0.822", "Sb 4.335 6.505 0.823", "Ga -0.002 0.000 2.342", "Ga -0.001 4.337 2.342", "Ga 4.335 0.001 2.343", "Ga 4.334 4.337 2.342", "Sb 2.166 0.001 3.878", "Sb 2.167 4.337 3.879", "Sb 6.503 0.001 3.879", "Sb 6.503 4.337 3.878", "Ga 2.166 2.169 5.411", "Ga 2.167 6.505 5.411", "Ga 6.503 2.169 5.411", "Ga 6.502 6.505 5.411", "Sb -0.001 2.169 6.945", "Sb -0.001 6.505 6.944", "Sb 4.335 2.169 6.944", "Sb 4.335 6.505 6.945", "Ga -0.001 0.001 8.478", "Ga -0.001 4.337 8.478", "Ga 4.335 0.001 8.478", "Ga 4.335 4.337 8.478", "Sb 2.167 0.001 10.011", "Sb 2.167 4.337 10.012", "Sb 6.503 0.001 10.012", "Sb 6.503 4.337 10.011", "Ga 2.167 2.169 11.545", "Ga 2.167 6.505 11.545", "Ga 6.503 2.169 11.545", "Ga 6.503 6.505 11.545", "Sb -0.001 2.169 13.078", "Sb -0.001 6.505 13.078", "Sb 4.335 2.169 13.078", "Sb 4.335 6.505 13.078", "Ga -0.001 0.001 14.612", "Ga -0.001 4.337 14.612", "Ga 4.335 0.001 14.612", "Ga 4.335 4.337 14.612", "Sb 2.167 0.001 16.145", "Sb 2.167 4.337 16.145", "Sb 6.503 0.001 16.145", "Sb 6.503 4.336 16.145", "Ga 2.167 2.169 17.678", "Ga 2.167 6.505 17.678", "Ga 6.503 2.168 17.679", "Ga 6.503 6.504 17.678", "Sb 0.000 2.168 19.212", "Sb -0.001 6.504 19.212", "Sb 4.335 2.168 19.212", "Sb 4.335 6.504 19.212", "Ga 0.000 0.000 20.745", "Ga 0.000 4.336 20.745", "Ga 4.336 0.000 20.745", "Ga 4.336 4.336 20.745", "Sb 2.168 0.000 22.279", "Sb 2.168 4.336 22.279", "Sb 6.504 0.000 22.279", "Sb 6.504 4.336 22.279", "Ga 2.168 2.168 23.812", "Ga 2.168 6.504 23.812", "Ga 6.504 2.168 23.812", "Ga 6.504 6.504 23.812", "Sb 0.000 2.168 25.345", "Sb 0.000 6.504 25.345", "Sb 4.336 2.168 25.345", "Sb 4.336 6.504 25.345", "Ga 0.000 0.000 26.879", "Ga 0.000 4.336 26.879", "Ga 4.336 0.000 26.879", "Ga 4.336 4.336 26.879", "Sb 2.168 0.000 28.411", "Sb 2.168 4.336 28.412", "Sb 6.504 0.000 28.412", "Sb 6.504 4.336 28.412", "Ga 2.168 2.168 29.947", "Ga 2.168 6.504 29.948", "Ga 6.504 2.168 29.948", "Ga 6.504 6.504 29.948", "Sb 0.000 2.168 31.468", "Sb 0.000 6.504 31.467", "Sb 4.336 2.168 31.467", "Sb 4.336 6.504 31.468", "In 0.000 0.000 33.227", "In 0.000 4.336 33.226", "In 4.336 0.000 33.226", "In 4.335 4.336 33.227", "As 2.168 0.000 34.748", "As 2.167 4.336 34.749", "As 6.504 0.000 34.748", "As 6.504 4.336 34.748", "In 2.168 2.168 36.273", "In 2.168 6.504 36.273", "In 6.504 2.168 36.272", "In 6.503 6.504 36.273", "As -0.001 2.168 37.792", "As 0.000 6.504 37.792", "As 4.336 2.167 37.792", "As 4.336 6.504 37.792", "In 0.000 0.000 39.313", "In -0.001 4.336 39.313", "In 4.336 0.000 39.313", "In 4.336 4.335 39.313", "As 2.168 0.000 40.833", "As 2.168 4.335 40.833", "As 6.504 0.000 40.833", "As 6.503 4.336 40.833", "In 2.168 2.168 42.353", "In 2.168 6.503 42.353", "In 6.504 2.168 42.353", "In 6.504 6.504 42.353", "As 0.000 2.167 43.873", "As 0.000 6.503 43.873", "As 4.336 2.168 43.873", "As 4.336 6.504 43.873", "In 0.000 -0.001 45.393", "In 0.000 4.335 45.392", "In 4.336 0.000 45.393", "In 4.336 4.336 45.393", "As 2.168 0.000 46.912", "As 2.168 4.336 46.913", "As 6.504 0.000 46.913", "As 6.504 4.335 46.912", "In 2.168 2.168 48.432", "In 2.168 6.504 48.433", "In 6.504 2.168 48.433", "In 6.504 6.503 48.432", "As 0.000 2.167 49.952", "As -0.001 6.504 49.952", "As 4.336 2.168 49.952", "As 4.336 6.504 49.953", "In 0.000 -0.001 51.473", "In 0.000 4.336 51.472", "In 4.336 0.000 51.472", "In 4.335 4.336 51.473", "As 2.168 0.000 52.992", "As 2.167 4.336 52.993", "As 6.503 0.000 52.992", "As 6.504 4.336 52.992", "In 2.167 2.167 54.512", "In 2.168 6.504 54.512", "In 6.504 2.168 54.512", "In 6.503 6.504 54.512", "As -0.001 2.168 56.033", "As -0.001 6.504 56.033", "As 4.335 2.168 56.033", "As 4.335 6.504 56.033", "In -0.001 -0.001 57.552", "In -0.001 4.336 57.552", "In 4.335 0.000 57.552", "In 4.334 4.336 57.552", "As 2.167 0.000 59.077", "As 2.167 4.336 59.078", "As 6.503 0.000 59.077", "As 6.503 4.336 59.076", "In 2.167 2.168 60.599", "In 2.167 6.504 60.599", "In 6.503 2.168 60.599", "In 6.502 6.503 60.598"], "doped": ["Sb 0.001 2.174 0.821", "Sb 0.001 6.510 0.821", "Sb 4.337 2.174 0.821", "Sb 4.337 6.510 0.821", "Ga 0.001 0.009 2.335", "Ga 0.001 4.344 2.335", "Ga 4.337 0.009 2.334", "Ga 4.337 4.344 2.335", "Sb 2.169 0.016 3.865", "Sb 2.169 4.352 3.865", "Sb 6.505 0.016 3.865", "Sb 6.505 4.352 3.865", "Ga 2.169 2.186 5.392", "Ga 2.169 6.522 5.392", "Ga 6.504 2.186 5.392", "Ga 6.505 6.522 5.392", "Sb 0.001 2.195 6.919", "Sb 0.001 6.531 6.920", "Sb 4.337 2.195 6.920", "Sb 4.337 6.531 6.921", "Ga 0.001 0.029 8.446", "Ga 0.001 4.365 8.446", "Ga 4.337 0.029 8.448", "Ga 4.337 4.365 8.448", "Sb 2.168 0.038 9.975", "Sb 2.168 4.373 9.975", "Sb 6.505 0.038 9.975", "Sb 6.505 4.373 9.975", "Ga 2.168 2.208 11.503", "Ga 2.167 6.544 11.501", "Ga 6.505 2.208 11.503", "Ga 6.506 6.544 11.501", "Sb 0.001 2.216 13.032", "Sb 0.001 6.552 13.032", "Sb 4.337 2.216 13.030", "Sb 4.337 6.552 13.027", "Ga 0.000 0.050 14.560", "Ga 0.000 4.386 14.560", "Ga 4.336 0.049 14.555", "Ga 4.336 4.388 14.555", "Sb 2.171 0.057 16.085", "Sb 2.171 4.396 16.086", "Sb 6.502 0.057 16.085", "Sb 6.502 4.396 16.085", "Ga 2.173 2.229 17.609", "Ga 2.170 6.565 17.616", "Ga 6.499 2.229 17.609", "Ga 6.503 6.565 17.616", "Sb 0.000 2.240 19.126", "Sb 0.000 6.575 19.141", "Sb 4.336 2.234 19.147", "Sb 4.336 6.571 19.148", "Ga 0.000 0.082 20.658", "Ga 0.000 4.403 20.659", "Ga 4.336 0.068 20.678", "Ga 4.336 4.404 20.676", "Sb 2.158 0.085 22.196", "Sb 2.159 4.408 22.195", "Sb 6.514 0.085 22.196", "Sb 6.512 4.408 22.196", "Ga 2.164 2.249 23.736", "Ga 2.142 6.585 23.710", "Ga 6.506 2.249 23.736", "Ga 6.528 6.585 23.710", "Sb -0.001 2.243 25.275", "Sb -0.001 6.571 25.279", "Sb 4.335 2.285 25.260", "Sb 4.335 6.619 25.188", "Ga -0.001 0.075 26.807", "Ga -0.001 4.401 26.823", "Ga 4.335 0.086 26.737", "Ga 4.334 4.497 26.745", "Sb 2.199 0.060 28.300", "Sb 2.202 4.433 28.316", "Sb 6.470 0.060 28.299", "Sb 6.468 4.433 28.316", "Ga 2.276 2.223 29.815", "Ga 2.198 6.595 29.876", "Ga 6.390 2.223 29.814", "Ga 6.471 6.595 29.875", "Sb -0.004 2.718 30.976", "Sb -0.002 6.857 31.358", "Sb 4.333 2.168 31.501", "Sb 4.334 6.483 31.419", "In 0.004 -0.484 33.791", "In -0.002 4.612 33.147", "In 4.337 -0.083 33.226", "In 4.335 4.365 33.262", "As 2.341 -0.220 34.964", "As 2.172 4.354 34.761", "As 6.335 -0.221 34.962", "As 6.498 4.353 34.761", "In 2.141 2.116 36.255", "In 2.286 6.328 36.486", "In 6.529 2.114 36.256", "In 6.390 6.328 36.485", "As -0.001 2.100 37.824", "As 0.002 6.412 37.857", "As 4.335 2.113 37.800", "As 4.339 6.362 38.088", "In 0.001 -0.071 39.354", "In 0.001 4.247 39.379", "In 4.337 -0.011 39.391", "In 4.338 4.147 39.487", "As 2.158 -0.059 40.895", "As 2.141 4.232 40.939", "As 6.515 -0.059 40.896", "As 6.533 4.232 40.940", "In 2.147 2.076 42.453", "In 2.170 6.436 42.406", "In 6.527 2.076 42.454", "In 6.503 6.436 42.406", "As 0.001 2.088 43.984", "As 0.001 6.442 43.928", "As 4.337 2.095 43.941", "As 4.336 6.440 43.926", "In 0.001 -0.085 45.475", "In 0.001 4.283 45.456", "In 4.337 -0.070 45.454", "In 4.337 4.272 45.444", "As 2.174 -0.063 46.978", "As 2.172 4.284 46.967", "As 6.499 -0.063 46.977", "As 6.501 4.284 46.967", "In 2.169 2.115 48.479", "In 2.173 6.445 48.491", "In 6.504 2.115 48.479", "In 6.500 6.445 48.491", "As 0.001 2.124 49.994", "As 0.001 6.457 50.000", "As 4.337 2.124 49.996", "As 4.337 6.456 50.008", "In 0.001 -0.042 51.509", "In 0.001 4.291 51.512", "In 4.337 -0.041 51.513", "In 4.337 4.289 51.517", "As 2.168 -0.032 53.026", "As 2.167 4.301 53.029", "As 6.505 -0.032 53.026", "As 6.506 4.301 53.029", "In 2.168 2.136 54.542", "In 2.168 6.473 54.539", "In 6.505 2.136 54.542", "In 6.505 6.473 54.539", "As 0.001 2.146 56.058", "As 0.001 6.483 56.055", "As 4.337 2.146 56.056", "As 4.337 6.483 56.055", "In 0.001 -0.020 57.569", "In 0.001 4.317 57.568", "In 4.337 -0.020 57.568", "In 4.337 4.317 57.567", "As 2.169 -0.010 59.088", "As 2.169 4.326 59.087", "As 6.504 -0.010 59.088", "As 6.504 4.326 59.087", "In 2.169 2.160 60.603", "In 2.169 6.496 60.603", "In 6.505 2.160 60.603", "In 6.504 6.496 60.603", "Cl 0.004 1.971 33.965"]}, "notes_on_the_results": {"warnings": ["A form of the main sites' sort that r²SCAN puts up to 0.5 eV lower was set aside, in which an atom beside Cl bonds to one beside its copy in the next cell. Where such forms were tried in a wider cell of bulk-like Si, they didn't survive.", "The lowest site is interstitial or distorted, so its shift may be mostly its own dipole's, which a like site that points the other way would reverse."]}, "run_times": ["r²SCAN relaxation in our DFT code, 45 runs (160 to 161 atoms): 334 to 1,385 s each on 16 vCPUs (AMD EPYC, Intel Xeon).", "search of the dopant's sites with the learned potential PET-MAD (160 atoms): 237 s on 16 vCPUs (Intel Xeon).", "r²SCAN relaxation in our DFT code, 7 runs (161 atoms): 630 to 1,637 s each on 32 vCPUs (AMD EPYC).", "run in our DFT code that needed a larger machine, 4 runs (161 atoms): 414 to 1,062 s each on 32 vCPUs (AMD EPYC, Intel Xeon).", "r²SCAN relaxation in our DFT code, 4 runs (161 atoms): 405 to 1,556 s each on 60 vCPUs (Intel Xeon).", "r²SCAN single point in our DFT code, 5 runs (161 atoms): 375 to 1,147 s each on 32 vCPUs (AMD EPYC).", "run in our DFT code that needed a larger machine, 5 runs (161 atoms): 1,167 to 2,828 s each on 60 vCPUs (AMD EPYC, Intel Xeon).", "r²SCAN single point in our DFT code, 5 runs (160 to 161 atoms): 443 to 1,765 s each on 60 vCPUs (Intel Xeon).", "HSE06 single point in our DFT code, 7 runs (160 to 161 atoms): 280 to 914 s each on 60 vCPUs (Intel Xeon).", "r²SCAN single point in our DFT code, 8 runs (160 to 161 atoms): 92 to 345 s each on 16 vCPUs (AMD EPYC).", "r²SCAN band edges of a bulk crystal in our DFT code, 4 runs (2 atoms): 5 to 9 s each on 16 vCPUs (AMD EPYC).", "HSE06 band edges of a bulk crystal in our DFT code, 2 runs (2 atoms): 11 to 12 s each on 16 vCPUs (AMD EPYC)."]}